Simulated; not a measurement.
{"formula": "Na4Rh3VS8", "space_group": "R-3m", "property": "orbital make-up of the electronic states", "method": {"name": "r²SCAN, with Löwdin's projections of the states", "program": "our DFT code", "known_error": "In our tests on 61 crystals, our DFT code and VASP agreed within 0.05 eV on a centre and 1 point on a share nine times in ten, but another choice of orbitals often changes a share by 10 to 60% of itself, and typically moves a centre by 0.1 eV, or by 0.3 for an early metal's d and 0.7 for a metal's p."}, "notes": ["Our DFT code projects the states on free atoms' orbitals, made orthogonal by Löwdin's method, and our own script averages over energy, so counts and shares are approximate.", "A shell's centre is the mean energy of the middle 80% of its filled states, over all its element's atoms, and its marks are the means around their 10% and 90% points. Its count includes its share of the bonds, so a formally empty shell has one too.", "Energies are from the valence-band top, and states are counted down to −12 eV, or −17 for V 3d and S 3p. A shell may have gaps between its marks, so its centre is a mean and needn't be a level. Weight in a distant band can pull a mark far out, and the centre too.", "The shares of the highest filled and the lowest empty state are means over any states that are degenerate with them. Those within 0.3 eV can differ, since a flatter band nearby can outweigh that state.", "The rest of the states lies in shells that aren't named, such as most elements' outer s, or in no orbital, as between the atoms. Most metals' empty p shells aren't projected on, so their neighbours' counts and shares take in part of that weight.", "The remaining notes are on the crystal's structure and ground state.", "r²SCAN can choose the wrong magnetic order, or give one to a crystal that really has none."], "caution": "The crystal's structure or ground state is in some doubt; see the notes after the results.", "structure": {"cell": {"a": 7.204, "c": 18.997}, "sites": [["Na", "3a", 0, 0, 0], ["Na", "9e", 0.5, 0, 0], ["Rh", "9d", 0.5, 0, 0.5], ["V", "3b", 0, 0, 0.5], ["S", "6c", 0, 0, 0.2294], ["S", "18h", 0.1641, 0.8359, 0.1007]], "relaxed_in": "r²SCAN", "starting_structure": "a calculated one from the Alexandria database"}, "values": {"filled_shells": {"Rh 4d": {"electrons_per_atom": 7.8, "centre_eV": -2.48, "lower_mark_eV": -5.0, "upper_mark_eV": -0.6}, "V 3d": {"electrons_per_atom": 3.6, "centre_eV": -1.67, "lower_mark_eV": -5.3, "upper_mark_eV": -0.1}, "S 3p": {"electrons_per_atom": 4.7, "centre_eV": -3.26, "lower_mark_eV": -5.2, "upper_mark_eV": -0.9}}, "shares_within_0.3_eV_of_the_valence_band_top_percent": {"V 3d": 51, "S 3p": 27, "Rh 4d": 20, "the rest": 2}, "shares_within_0.3_eV_of_the_conduction_band_bottom_percent": {"V 3d": 72, "S 3p": 13, "Rh 4d": 11, "the rest": 5}, "shares_of_the_highest_filled_state_percent": {"V 3d": 68, "S 3p": 25, "Rh 4d": 5, "the rest": 2}, "shares_of_the_lowest_empty_state_percent": {"V 3d": 77, "Rh 4d": 11, "S 3p": 7, "the rest": 5}}, "ground_state": {"method": "r²SCAN", "program": "our DFT code", "energy_above_hull_meV_per_atom": 21, "magnetic_order": "antiferromagnetic"}, "notes_on_the_results": {"notes": ["The remaining notes are on the crystal's structure and ground state.", "Without a U, the gap in r²SCAN of a compound with moments on an open d shell can be several times too narrow."]}, "run_times": {"this_property": ["Our DFT code, r²SCAN single point with density of states (32 atoms, 75 k-points, 405-point k-mesh for the density of states, spin-polarised): 3.9 min on 16 vCPUs (Intel Xeon)."]}}